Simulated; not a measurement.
{"formula": "Nb3CSe3", "space_group": "P2_1/m", "property": "Bader charges", "method": {"name": "r²SCAN, with Bader's analysis of the density", "program": "our DFT code", "known_error": "In our tests on over 100 crystals, our DFT code's and VASP's mean charges of an element differed by 0.01 e in the median, and by about 0.3 e at most, in perchlorates, where our DFT code's match a calculation with all the electrons."}, "notes": ["Sites are numbered by element in the order of the structure's list, and are given only where an element's atoms differ by 0.05 e or more.", "A Bader charge is not an oxidation state: in a salt it's usually smaller, and in an alloy it also counts how the atoms share the space.", "Our own script averages the atoms' charges, and gives any maximum of the density on a bond between two like atoms of a non-metal or metalloid to those atoms.", "Electrons between the atoms, as in an electride, count as an atom's unless the density has a maximum there."], "values": {"mean_charges_e": {"Nb": 1.52, "C": -1.91, "Se": -0.88}, "charges_of_unlike_sites_e": {"Nb1": 1.62, "Nb2": 1.49, "Nb3": 1.44, "Se1": -0.88, "Se2": -0.98, "Se3": -0.78}, "mean_basin_volumes_Å3": {"Nb": 13.1, "C": 12.0, "Se": 25.0}}, "structure": {"cell": {"a": 7.32, "b": 3.41, "c": 10.114, "beta": 90.56}, "sites": [["Nb", "2e", 0.0862, 0.25, 0.3943], ["Nb", "2e", 0.1281, 0.25, 0.8269], ["Nb", "2e", 0.694, 0.25, 0.3727], ["C", "2e", 0.11, 0.25, 0.6096], ["Se", "2e", 0.1312, 0.25, 0.1255], ["Se", "2e", 0.6175, 0.25, 0.6261], ["Se", "2e", 0.6173, 0.25, 0.1249]], "relaxed_in": "r²SCAN", "starting_structure": "a calculated one from the Alexandria database"}, "ground_state": {"method": "r²SCAN", "program": "our DFT code", "energy_above_hull_meV_per_atom": 34, "magnetic_order": "none"}, "run_times": {"this_property": ["Our DFT code, r²SCAN single point with Bader charges (14 atoms, 378 k-points): 19 s on 16 vCPUs (AMD EPYC)."]}}